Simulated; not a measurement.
{"formula": "Ag2TeSe2S", "space_group": "Cc", "property": "band gap under pressure", "method": {"name": "r²SCAN+rVV10, from cells of slightly less and more volume with the shape and atoms relaxed, at 0 K", "program": "dft", "known_error": "In our tests of r²SCAN on nine mostly stiff crystals without moments, the gap's dE/d ln V was on average 1.0 eV from the measured one and its dE/dP 7 meV per GPa, though a soft crystal's error per GPa can be many times that."}, "notes": ["The slopes leave out spin–orbit coupling, which can change them.", "The remaining notes are on the crystal's structure and ground state.", "r²SCAN+rVV10 puts Cu's and Ag's filled d levels too high, so such a compound's gap is typically 0.6 to 1.1 eV too narrow, and can close."], "caution": "Some of these results are doubtful; see the notes after them.", "structure": {"cell": {"a": 6.983, "b": 11.809, "c": 7.485, "beta": 113.1}, "sites": [["Ag", "4a", 0, 0.0753, 0], ["Ag", "4a", 0.0238, 0.2635, 0.5099], ["Te", "4a", 0.4996, 0.0958, 0.4971], ["Se", "4a", 0.2488, 0.3889, 0.8168], ["Se", "4a", 0.2507, 0.0569, 0.7851], ["S", "4a", 0.2896, 0.2554, 0.3453]], "relaxed_in": "r²SCAN+rVV10", "starting_structure": "a calculated one from the Open Quantum Materials Database"}, "values": {"gap_slope_with_pressure_meV_per_GPa": -427, "gap_slope_with_log_volume_eV": 4.7, "least_direct_gap_slope_with_log_volume_eV": null, "hydrostatic_bulk_modulus_GPa": 11.0}, "ground_state": {"method": "r²SCAN+rVV10", "program": "dft", "energy_above_hull_meV_per_atom": 3, "band_gap_eV": 0.74, "band_gap_with_spin_orbit_eV": 0.71, "magnetic_order": "none"}, "notes_on_the_results": {"notes": ["With 2% less and more volume (steps of 0.02 in ln V), and the shape and atoms relaxed, the pressure changes by +0.20 and −0.24 GPa, which is a bulk modulus of 11.0 GPa. Each 1% of volume changes a by 0.17%, b by 0.04% and c by 1.11%, and the angles too.", "The r²SCAN+rVV10 gap changes by −91 meV when squeezed and by +97 meV when stretched, so dE/d ln V is 4.70 eV and dE/dP is −426.6 meV per GPa.", "The least direct gap changes by −81 meV when squeezed and by +97 meV when stretched. Those make no single slope. The squeezed side alone gives a dE/d ln V of 4.05 eV and the stretched side 4.87, and neither counts as a result.", "Its elastic constants give a hydrostatic bulk modulus of 10.4 GPa instead, so the modulus and any slopes are rough.", "The remaining notes are on the crystal's structure and ground state.", "The crystal's relaxation moved far from the starting structure."]}, "run_times": {"this_property": ["r²SCAN+rVV10 relaxation in a fixed cell, 9 runs (12 atoms, 135 k-points): from 27 s (4 steps) to 49 s (6 steps) on 16 vCPUs (AMD EPYC), summing to 5.4 min.", "r²SCAN+rVV10 single point with band energies, 3 runs (12 atoms, 84 k-points, bands at 56 k-points): 17 to 19 s each on 16 vCPUs (AMD EPYC), summing to 54 s.", "Together these used 1.7 vCPU-hours."]}}